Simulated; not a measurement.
{"material": "CoSi on 4H-SiC(000-1)", "family": "contacts to silicon carbide", "design": {"semiconductor": "4H-SiC", "face": "(000-1)", "contact": "CoSi"}, "name": "CoSi on 4H-SiC(000-1)", "semiconductor": "4H-SiC", "semiconductor_face": "(000-1)", "contact": "CoSi", "contact_structure": "FeSi type", "contact_space_group": "P2_13", "spin": "none, so any magnetic order is left out", "terminating_element": null, "segregated_element": null, "method": "Periodic cells of alternating semiconductor and contact, each with two interfaces and its own orientation of the contact, which takes the strain. The learned potential PET-MAD chose each cell's endings and arrangement. Our DFT code then relaxed all but the semiconductor's middle in r²SCAN (PAW, 480 eV). A barrier joins r²SCAN's Fermi level to the bulk's HSE06 band edges through the electrostatic potential in that middle, with spin–orbit coupling in the valence edge. It is the named face's, and the interface energy is the mean of that face's and the opposite one's. The interface energy is against the bulk semiconductor and the strained contact, whose strain energy is the learned potential's, at the chemical potentials given, which are in the middle of any range that is left free, and against the pure element for any added atoms. That with no reservoir has each cell at the potentials that favour it least, of those that the two crystals allow. A relaxation has settled once its forces are under 0.12 eV/Å and the next step promises under 0.03 eV, or once they are under 0.35 eV/Å and two steps have gained under 0.03 eV.", "check_against_measurements": {"summary": "This method failed its comparison with measurements on such contacts. Against 8 published barriers of cleanly laid or reacted contacts on bare 6H-SiC, it was 0.39 eV off (root mean square), and 0.18 eV too high on average. Seven more, on oxygen-covered 3C-SiC, were 0.71 eV too low. Over all 15, the difference between two contacts was 0.51 eV off, which is worse than the 0.41 eV of predicting none, and had the right sign in only 12 of 23 pairs that differ by 0.2 eV or more. Most compounds, and interface energies, are unchecked. The calculated gaps are 0.11 to 0.14 eV under the measured ones in Hara's thesis (Kyoto University). So these values are this method's, and aren't known to be a real contact's.", "properties": {}}, "notes": ["with one cell, the barrier is that of the arrangement found, and another search could give a different one", "on this polar face the barrier is rough, as the potential's slope in the semiconductor's middle is followed in a straight line to the face", "every interface is clean and at 0 K; the search lets the outer 3 to 4 Å of each crystal mix, which for a reactive metal can take up most or all of the contact, as that may be only 11 Å thick", "the search is short and can miss the lowest arrangement, and the barriers have no image lowering or band bending", "the k-mesh is shifted to leave out the zone's centre, so states at a band's very edge aren't sampled; a negative barrier means that the Fermi level lies in the band, and its size is rough", "VASP supplied the band edges' small steps from the k-mesh to the true extrema, and the spin–orbit shift", "the search could add or remove outer atoms, so the element that meets the contact needn't be the one that usually ends this face"], "electron_barrier_eV": 1.3, "hole_barrier_eV": 1.84, "hse06_band_gap_eV": 3.14, "interface_energy_J_per_m2": 2.08, "interface_energy_with_no_reservoir_J_per_m2": 2.17, "values_are": "means over the cells", "cells_without_a_result": 0, "barrier_standard_error_eV": 0.27, "barrier_standard_error_is": "from the 0.27 eV by which such a contact's cells usually scatter", "chemical_potentials_against_the_elements_eV": {"Si": -0.36, "C": -0.36, "Co": -0.63}, "cells": [{"contact_face": "(111)", "contact_strains_percent": [-0.8, -0.8], "area_angstrom2": 32.8, "formula": "C32Co23Si56", "electron_barrier_eV": 1.3, "hole_barrier_eV": 1.84, "interface_energy_J_per_m2": 2.08, "rough_electron_barrier_at_the_opposite_face_eV": 1.4, "k_mesh": [6, 6, 1], "largest_force_eV_per_angstrom": 0.093, "relaxation_settled": true, "thickest_mixed_layer_angstrom": 0.0, "contact_atoms": 43, "contact_atoms_over_3.6_angstrom_from_the_semiconductors": 29, "structure_from_the_learned_potential": {"lattice_angstrom": [[6.152, 0.0, 0.0], [3.076, 5.327, 0.0], [-1.533, 0.873, 35.637]], "species": ["Co", "Co", "Co", "Si", "Co", "Si", "Si", "Si", "Co", "Co", "Co", "Si", "Si", "Si", "Si", "C", "C", "C", "C", "Si", "Si", "Si", "Si", "C", "C", "C", "C", "Si", "Si", "Si", "Si", "C", "C", "C", "C", "Si", "Si", "Si", "Si", "C", "C", "C", "C", "Si", "Si", "Si", "Si", "C", "C", "C", "C", "Si", "Si", "Si", "Si", "C", "C", "C", "C", "Si", "Si", "Si", "Si", "C", "C", "C", "C", "Si", "Si", "Si", "Si", "C", "C", "C", "C", "Si", "Si", "Si", "Si", "Co", "Co", "Co", "Si", "Co", "Si", "Si", "Si", "Co", "Co", "Co", "Si", "Co", "Si", "Si", "Si", "Co", "Co", "Co", "Si", "Co", "Si", "Si", "Si", "Co", "Co", "Co", "Si", "Co", "Si", "Si", "Si"], "cartesian_positions_angstrom": [[3.085, 1.039, -14.664], [5.491, 2.15, -14.661], [8.327, 4.839, -14.666], [1.531, 2.674, -13.878], [4.608, 4.454, -13.646], [4.04, 2.392, -12.862], [6.183, 0.646, -12.86], [6.677, 4.991, -12.865], [2.185, 1.278, -12.15], [6.151, 2.811, -12.15], [2.413, 3.937, -12.166], [4.6, 2.622, -10.38], [3.118, 0.017, -10.384], [6.118, 0.03, -10.38], [1.542, 2.669, -10.375], [6.135, 3.556, -9.806], [3.085, 3.567, -9.793], [1.543, 0.877, -9.803], [4.613, 0.89, -9.698], [6.145, 3.548, -7.876], [3.074, 3.563, -7.871], [1.547, 0.889, -7.875], [4.613, 0.89, -7.84], [4.614, 4.443, -7.264], [7.684, 4.436, -7.257], [3.073, 1.785, -7.256], [6.159, 1.778, -7.258], [3.074, 1.781, -5.35], [4.614, 4.442, -5.351], [6.156, 1.778, -5.351], [7.688, 4.438, -5.351], [4.614, 0.889, -4.732], [6.151, 3.553, -4.726], [1.539, 0.889, -4.726], [3.076, 3.555, -4.726], [4.614, 0.888, -2.832], [6.152, 3.552, -2.832], [1.538, 0.888, -2.832], [3.076, 3.552, -2.832], [0.0, 0.0, -2.209], [7.69, 2.664, -2.209], [6.152, 5.327, -2.209], [4.614, 2.664, -2.209], [0.0, 0.0, -0.315], [7.69, 2.664, -0.315], [6.152, 5.327, -0.315], [4.614, 2.664, -0.315], [4.614, 0.888, 0.315], [6.152, 3.552, 0.315], [1.538, 0.888, 0.315], [3.076, 3.552, 0.315], [4.614, 0.888, 2.203], [6.152, 3.552, 2.203], [1.538, 0.888, 2.203], [3.076, 3.552, 2.203], [3.076, 1.776, 2.826], [4.614, 4.44, 2.826], [6.152, 1.776, 2.826], [7.69, 4.44, 2.826], [3.076, 1.775, 4.7], [4.622, 4.449, 4.726], [6.139, 1.777, 4.727], [7.694, 4.427, 4.726], [4.586, 0.876, 5.348], [6.151, 3.551, 5.378], [1.542, 0.917, 5.348], [3.099, 3.532, 5.348], [1.542, 0.953, 7.232], [3.131, 3.511, 7.232], [4.553, 0.856, 7.232], [6.151, 3.549, 7.276], [-0.0, -0.003, 7.66], [6.053, 5.313, 7.93], [4.674, 2.581, 7.929], [7.728, 2.754, 7.93], [0.0, 0.0, 9.43], [5.684, 5.206, 9.88], [4.957, 2.319, 9.88], [7.82, 3.13, 9.88], [0.908, 1.272, 10.89], [3.724, 3.906, 10.89], [4.597, 0.148, 10.892], [3.077, 1.775, 11.553], [6.155, 3.551, 11.722], [4.65, 5.099, 12.616], [5.565, 1.475, 12.617], [8.248, 4.08, 12.617], [1.533, 1.925, 13.353], [3.72, 0.361, 13.354], [3.98, 3.037, 13.354], [6.153, 3.551, 14.124], [0.003, -0.001, 14.432], [4.612, 1.553, 15.119], [2.119, 0.556, 15.119], [2.502, 3.216, 15.119], [7.037, 4.809, 15.878], [4.62, 3.685, 15.879], [6.801, 2.154, 15.879], [0.0, -0.002, 16.706], [3.078, 1.774, 16.961], [7.688, 3.329, 17.656], [5.194, 2.331, 17.656], [5.576, 4.991, 17.656], [0.887, 1.257, 18.421], [4.618, 0.136, 18.422], [3.723, 3.927, 18.422], [3.076, 1.775, 19.253], [6.152, 3.549, 19.486], [4.606, 5.103, 20.206], [8.27, 4.113, 20.207], [5.58, 1.436, 20.207]]}, "structure_relaxed_in_r2scan": {"lattice_angstrom": [[6.152, 0.0, 0.0], [3.076, 5.327, 0.0], [-1.507, 0.612, 35.77]], "species": ["Co", "Co", "Co", "Si", "Co", "Si", "Si", "Si", "Co", "Co", "Co", "Si", "Si", "Si", "Si", "C", "C", "C", "C", "Si", "Si", "Si", "Si", "C", "C", "C", "C", "Si", "Si", "Si", "Si", "C", "C", "C", "C", "Si", "Si", "Si", "Si", "C", "C", "C", "C", "Si", "Si", "Si", "Si", "C", "C", "C", "C", "Si", "Si", "Si", "Si", "C", "C", "C", "C", "Si", "Si", "Si", "Si", "C", "C", "C", "C", "Si", "Si", "Si", "Si", "C", "C", "C", "C", "Si", "Si", "Si", "Si", "Co", "Co", "Co", "Si", "Co", "Si", "Si", "Si", "Co", "Co", "Co", "Si", "Co", "Si", "Si", "Si", "Co", "Co", "Co", "Si", "Co", "Si", "Si", "Si", "Co", "Co", "Co", "Si", "Co", "Si", "Si", "Si"], "cartesian_positions_angstrom": [[3.062, 1.286, -14.813], [5.46, 2.421, -14.721], [8.317, 5.116, -14.835], [1.485, 2.929, -14.032], [4.594, 4.726, -13.749], [4.02, 2.69, -12.941], [6.177, 0.909, -12.934], [6.644, 5.27, -12.973], [2.207, 1.59, -12.366], [6.126, 3.066, -12.12], [2.324, 4.229, -12.418], [4.62, 2.594, -10.35], [3.066, 0.042, -10.439], [6.081, -0.1, -10.402], [1.633, 2.637, -10.432], [6.18, 3.546, -9.868], [3.127, 3.487, -9.679], [1.487, 0.831, -9.787], [4.602, 0.848, -9.728], [6.162, 3.518, -7.907], [3.097, 3.506, -7.832], [1.531, 0.846, -7.888], [4.606, 0.854, -7.861], [4.635, 4.405, -7.247], [7.693, 4.401, -7.256], [3.067, 1.73, -7.231], [6.151, 1.749, -7.264], [3.072, 1.751, -5.348], [4.624, 4.421, -5.352], [6.153, 1.761, -5.359], [7.688, 4.418, -5.354], [4.616, 0.87, -4.725], [6.155, 3.534, -4.718], [1.534, 0.87, -4.718], [3.079, 3.535, -4.725], [4.614, 0.888, -2.832], [6.152, 3.552, -2.832], [1.538, 0.888, -2.832], [3.076, 3.552, -2.832], [0.0, 0.0, -2.209], [7.69, 2.664, -2.209], [6.152, 5.327, -2.209], [4.614, 2.664, -2.209], [0.0, 0.0, -0.315], [7.69, 2.664, -0.315], [6.152, 5.327, -0.315], [4.614, 2.664, -0.315], [4.614, 0.888, 0.315], [6.152, 3.552, 0.315], [1.538, 0.888, 0.315], [3.076, 3.552, 0.315], [4.614, 0.888, 2.203], [6.152, 3.552, 2.203], [1.538, 0.888, 2.203], [3.076, 3.552, 2.203], [3.076, 1.776, 2.826], [4.614, 4.44, 2.826], [6.152, 1.776, 2.826], [7.69, 4.44, 2.826], [3.076, 1.776, 4.698], [4.622, 4.45, 4.728], [6.139, 1.778, 4.728], [7.694, 4.428, 4.728], [4.585, 0.877, 5.346], [6.152, 3.552, 5.372], [1.543, 0.919, 5.346], [3.1, 3.532, 5.346], [1.539, 0.954, 7.234], [3.133, 3.518, 7.234], [4.556, 0.856, 7.234], [6.152, 3.552, 7.274], [0.0, 0.0, 7.663], [6.051, 5.316, 7.927], [4.674, 2.583, 7.927], [7.729, 2.758, 7.928], [0.0, 0.001, 9.433], [5.691, 5.223, 9.872], [4.935, 2.318, 9.872], [7.829, 3.118, 9.873], [0.933, 1.265, 10.88], [3.704, 3.89, 10.88], [4.592, 0.179, 10.88], [3.076, 1.778, 11.546], [6.152, 3.553, 11.593], [4.642, 5.094, 12.604], [5.572, 1.477, 12.603], [8.24, 4.092, 12.603], [1.523, 1.935, 13.342], [3.716, 0.357, 13.342], [3.986, 3.045, 13.343], [6.152, 3.555, 14.106], [-0.001, 0.004, 14.43], [4.61, 1.556, 15.112], [2.114, 0.562, 15.112], [2.501, 3.222, 15.112], [7.04, 4.811, 15.872], [4.62, 3.697, 15.871], [6.795, 2.158, 15.871], [-0.0, 0.003, 16.708], [3.075, 1.783, 16.947], [7.687, 3.336, 17.648], [5.189, 2.335, 17.647], [5.574, 4.998, 17.648], [0.894, 1.262, 18.423], [4.616, 0.149, 18.426], [3.713, 3.929, 18.433], [3.08, 1.795, 19.25], [6.145, 3.549, 19.465], [4.608, 5.097, 20.201], [8.265, 4.109, 20.21], [5.583, 1.45, 20.213]]}}], "notes_on_the_results": {"notes": ["the search could add or remove atoms at the chemical potentials given, as if from a reservoir, and the interface energy includes what that gained; had the two crystals been their only source, with pure elements left over, the same cells would give 2.17 J/m², or less if those elements reacted in turn"]}, "run_times": ["structure search with the learned potential PET-MAD (111 atoms): 455 s on 16 vCPUs (Intel Xeon).", "r²SCAN relaxation in our DFT code (111 atoms): 357 s on 16 vCPUs (AMD EPYC).", "r²SCAN single point in our DFT code (111 atoms): 521 s on 16 vCPUs (AMD EPYC)."]}